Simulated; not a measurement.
{"material": "amorphous TiO₂ on Si₃Ge", "family": "amorphous insulators on silicon, germanium and other cubic channels", "design": {"channel": "Si3Ge", "host": "Ti", "guest": null, "share": 0.2, "nitrogen": 0}, "what": "one periodic stack of amorphous TiO₂ and Si₃Ge(001), with two interfaces", "formula": "Ti39Ge24O94Si64", "method": "A stack is periodic, with two abrupt interfaces on Si₃Ge(001), and has no native oxide, interlayer, hydrogen or fixed charge. The insulator has just enough extra anions to take the electrons of the faces' cut bonds. The channel is an unstrained, ordered cell of eight atoms, and not a random alloy. The insulator was melted and quenched between the faces by the learned potential PET-MAD, with every mass set to 25 u, under restraints that keep the channel whole, its back bonds free of anions, the anions apart and the film unpolarised. Then r²SCAN relaxed it for up to about eight steps at one k-point, with the channel's inner planes held, and lined up the two sides by the potentials at their atoms. The insulator's edges are medians over 6 cells of the glass alone, which PET-MAD quenched and r²SCAN relaxed. They are from PBE0 with 1/ε∞ of exact exchange, in one snapshot of PET-MAD's zero-point and 300 K vibrations. The channel's edges are HSE06's at r²SCAN's lattice, with the valence edge raised as spin–orbit coupling raises r²SCAN's. The code is our DFT code, but for the channel's lattice and spin–orbit shift and the glass's ε∞, which are VASP's.", "check_against_measurements": {"summary": "This method failed its check, against internal photoemission from one group on 12 channels and photoemission from seven groups on silicon. Between channels, a change in the insulator's conduction edge over the channel's valence edge was 0.68 eV off (root mean square), where 0.5 was allowed and predicting no change gives 0.70. A change of insulator was 0.69 eV off for electrons, against 0.64, and 0.87 for holes, against 0.92. Without silica, both were about twice as far off as predicting no change. Against internal photoemission, the conduction edges of insulators other than silica lay 0.5 eV too low on silicon, on average, and 0.5 eV too high on germanium. Barriers for holes were 0.7 eV too high on average, and Al₂O₃'s and HfO₂'s on silicon 0.9 to 2.3 eV too high. Nine of the alloy channels weren't compared, SiGe among them. The channel's gap, which the barrier for electrons subtracts, is unchecked, as are the density, the permittivity and the bonds.", "properties": {}}, "caveats": ["The potential feels no long-range field, and it sets where the ions near the interface end up, and so the interface's dipole. Melting eight pairs again in r²SCAN moved their mean barriers by up to 0.7 eV, and the standard errors leave that out.", "A stack has a gap if r²SCAN gives it over 0.3 eV at its one k-point. The others are averaged in, and the mean is unsound if they are the majority.", "By our own rule, a cell is partly crystallised if its cations' strongest Bragg peak is over half a perfect crystal's. Glassy ones have 0.15 to 0.4 of it, and some lie between.", "The hybrid's gaps of these glasses can miss those of real films by about 2 eV either way. Silica's is 9.9 eV against a measured 8.9 (Afanas'ev and Stesmans, 2000)."], "against_photoemission": "This very pair wasn't compared. In the check's TiO₂ on Si, the barrier for holes is 1.13 eV above one group's measured value. This design may miss by another amount.", "this_stack": {"electron_barrier_ev": 0.385, "hole_barrier_ev": 3.36, "r2scan_gap_at_one_k_point_ev": 0.556}, "mean_of_all_stacks": {"electron_barrier_ev": null, "hole_barrier_ev": null, "percent_with_a_gap": 40.0}, "partly_crystallised": false, "strongest_bragg_peak_of_the_cations": 0.239, "mean_atom_of_the_channel_faces": {"bonds_to_insulator_anions": 2.0, "bonds_to_insulator_cations": 0.0, "bonds_along_the_face": 0.0, "share_with_under_four_bonds": 0.062}, "largest_force_left_ev_angstrom": 0.121, "quench_ps": 13.8, "structure_from_learned_potential": {"lattice_angstrom": [[10.99, 0.0, 0.0], [0.0, 10.99, 0.0], [0.0, 0.0, 30.538]], "sites_fractional": [["Si", 0.0044, 0.9793, 0.4554], ["Si", 0.2973, 0.3013, 0.4551], ["Si", 0.035, 0.5044, 0.4545], ["Si", 0.2374, 0.7131, 0.4513], ["Si", 0.5283, 0.0191, 0.4508], ["Si", 0.7279, 0.2305, 0.4494], ["Si", 0.502, 0.4962, 0.4381], ["Si", 0.7043, 0.6967, 0.4555], ["Ge", 0.1382, 0.3735, 0.4054], ["Si", 0.3794, 0.1318, 0.4112], ["Ge", 0.1253, 0.8605, 0.4077], ["Si", 0.3745, 0.6265, 0.4004], ["Ge", 0.6277, 0.3624, 0.3997], ["Si", 0.8879, 0.1252, 0.4112], ["Ge", 0.6277, 0.8637, 0.4086], ["Si", 0.8752, 0.6145, 0.4133], ["Si", 0.0024, 0.2493, 0.3622], ["Ge", 0.2507, 0.0013, 0.3639], ["Si", 0.9929, 0.7425, 0.3626], ["Ge", 0.2508, 0.5011, 0.3569], ["Si", 0.4937, 0.2432, 0.3587], ["Ge", 0.7569, 0.9999, 0.3632], ["Si", 0.5004, 0.7538, 0.3592], ["Ge", 0.7564, 0.5003, 0.3605], ["Si", 0.1236, 0.1264, 0.3149], ["Si", 0.3764, 0.3736, 0.3149], ["Si", 0.1236, 0.6264, 0.3149], ["Si", 0.3764, 0.8736, 0.3149], ["Si", 0.6236, 0.1264, 0.3149], ["Si", 0.8764, 0.3736, 0.3149], ["Si", 0.6236, 0.6264, 0.3149], ["Si", 0.8764, 0.8736, 0.3149], ["Si", 0.9986, 0.0014, 0.2709], ["Si", 0.2514, 0.2486, 0.2709], ["Si", 0.9986, 0.5014, 0.2709], ["Si", 0.2514, 0.7486, 0.2709], ["Si", 0.4986, 0.0014, 0.2709], ["Si", 0.7514, 0.2486, 0.2709], ["Si", 0.4986, 0.5014, 0.2709], ["Si", 0.7514, 0.7486, 0.2709], ["Ge", 0.1236, 0.3736, 0.2259], ["Si", 0.3764, 0.1264, 0.2259], ["Ge", 0.1236, 0.8736, 0.2259], ["Si", 0.3764, 0.6264, 0.2259], ["Ge", 0.6236, 0.3736, 0.2259], ["Si", 0.8764, 0.1264, 0.2259], ["Ge", 0.6236, 0.8736, 0.2259], ["Si", 0.8764, 0.6264, 0.2259], ["Si", 0.9986, 0.2486, 0.1799], ["Ge", 0.2514, 0.0014, 0.1799], ["Si", 0.9986, 0.7486, 0.1799], ["Ge", 0.2514, 0.5014, 0.1799], ["Si", 0.4986, 0.2486, 0.1799], ["Ge", 0.7514, 0.0014, 0.1799], ["Si", 0.4986, 0.7486, 0.1799], ["Ge", 0.7514, 0.5014, 0.1799], ["Si", 0.1236, 0.1264, 0.135], ["Si", 0.3764, 0.3736, 0.135], ["Si", 0.1236, 0.6264, 0.135], ["Si", 0.3764, 0.8736, 0.135], ["Si", 0.6236, 0.1264, 0.135], ["Si", 0.8764, 0.3736, 0.135], ["Si", 0.6236, 0.6264, 0.135], ["Si", 0.8764, 0.8736, 0.135], ["Si", 0.999, 0.0012, 0.0893], ["Si", 0.2549, 0.2427, 0.0912], ["Si", 0.9967, 0.5023, 0.0943], ["Si", 0.2501, 0.7526, 0.0905], ["Si", 0.4941, 0.008, 0.091], ["Si", 0.7432, 0.2497, 0.0868], ["Si", 0.5021, 0.4984, 0.0901], ["Si", 0.7507, 0.7507, 0.0907], ["Ge", 0.116, 0.3677, 0.0533], ["Si", 0.3906, 0.1422, 0.0434], ["Ge", 0.1201, 0.872, 0.0428], ["Si", 0.3868, 0.6341, 0.0482], ["Ge", 0.5956, 0.3615, 0.0373], ["Si", 0.8829, 0.1321, 0.0439], ["Ge", 0.6227, 0.8792, 0.0476], ["Si", 0.8821, 0.6275, 0.0486], ["Si", 0.983, 0.2846, 0.0], ["Ge", 0.2683, 0.9973, 0.0005], ["Si", 0.0325, 0.7054, 0.0001], ["Ge", 0.2441, 0.5027, 0.0146], ["Si", 0.4567, 0.3634, 0.9688], ["Ge", 0.7623, 0.9943, 0.0011], ["Si", 0.4793, 0.7804, 0.001], ["Ge", 0.7634, 0.4883, 0.0053], ["Ti", 0.0531, 0.7234, 0.8996], ["O", 0.103, 0.0084, 0.4943], ["O", 0.9802, 0.8905, 0.5651], ["O", 0.3623, 0.8653, 0.9919], ["Ti", 0.9323, 0.7532, 0.6185], ["Ti", 0.633, 0.5172, 0.8128], ["Ti", 0.8068, 0.8356, 0.8598], ["O", 0.6662, 0.5146, 0.5594], ["O", 0.2342, 0.2865, 0.6698], ["Ti", 0.1086, 0.9998, 0.5546], ["O", 0.1701, 0.8922, 0.6996], ["O", 0.0385, 0.4328, 0.6711], ["O", 0.481, 0.998, 0.5894], ["O", 0.8877, 0.9745, 0.8706], ["O", 0.2708, 0.9212, 0.5591], ["O", 0.1346, 0.6126, 0.4674], ["O", 0.6276, 0.5083, 0.7293], ["Ti", 0.6943, 0.1038, 0.7601], ["Ti", 0.7135, 0.3579, 0.5475], ["Ti", 0.6215, 0.0836, 0.5783], ["O", 0.3153, 0.3888, 0.9802], ["O", 0.316, 0.5711, 0.8084], ["O", 0.5101, 0.8541, 0.731], ["O", 0.3427, 0.8163, 0.6492], ["O", 0.4751, 0.2526, 0.9342], ["O", 0.056, 0.5556, 0.7909], ["O", 0.9732, 0.477, 0.895], ["O", 0.7981, 0.5054, 0.8137], ["O", 0.1055, 0.8732, 0.8925], ["Ti", 0.5921, 0.3667, 0.7005], ["O", 0.6137, 0.4954, 0.8721], ["O", 0.465, 0.9684, 0.9216], ["O", 0.661, 0.0914, 0.9703], ["O", 0.3823, 0.0303, 0.674], ["O", 0.9671, 0.891, 0.7476], ["O", 0.1031, 0.7178, 0.6293], ["O", 0.2495, 0.4801, 0.7364], ["O", 0.1303, 0.4207, 0.5806], ["O", 0.9761, 0.7419, 0.9532], ["O", 0.3174, 0.7578, 0.4931], ["Ti", 0.083, 0.2625, 0.6931], ["O", 0.3677, 0.4172, 0.8779], ["O", 0.4265, 0.3468, 0.7309], ["O", 0.0376, 0.324, 0.7472], ["O", 0.7458, 0.8631, 0.807], ["Ti", 0.4055, 0.8477, 0.5323], ["O", 0.0798, 0.0677, 0.8], ["O", 0.9889, 0.3443, 0.8316], ["O", 0.0637, 0.1631, 0.5568], ["O", 0.9721, 0.1819, 0.6563], ["Ti", 0.3411, 0.9646, 0.6222], ["O", 0.7404, 0.5647, 0.9543], ["O", 0.0541, 0.2638, 0.9547], ["O", 0.5783, 0.6662, 0.7997], ["Ti", 0.5697, 0.0985, 0.9222], ["O", 0.244, 0.2899, 0.7974], ["O", 0.6016, 0.2398, 0.5589], ["O", 0.5653, 0.0261, 0.7839], ["O", 0.0098, 0.4161, 0.4969], ["Ti", 0.8201, 0.2385, 0.6353], ["O", 0.8582, 0.7209, 0.6702], ["O", 0.3123, 0.7237, 0.7275], ["O", 0.4786, 0.9578, 0.4959], ["O", 0.5497, 0.746, 0.9563], ["Ti", 0.847, 0.8683, 0.71], ["Ti", 0.5303, 0.8399, 0.892], ["Ti", 0.7288, 0.6203, 0.6985], ["Ti", 0.3466, 0.4068, 0.7789], ["O", 0.2176, 0.0425, 0.9476], ["O", 0.138, 0.6057, 0.988], ["O", 0.7943, 0.144, 0.8065], ["Ti", 0.015, 0.5008, 0.7314], ["O", 0.7591, 0.0047, 0.7177], ["O", 0.8671, 0.2181, 0.8975], ["Ti", 0.3304, 0.5756, 0.8695], ["O", 0.631, 0.1226, 0.4632], ["O", 0.5133, 0.3933, 0.8073], ["O", 0.6642, 0.985, 0.8854], ["O", 0.9418, 0.5898, 0.6023], ["O", 0.2294, 0.2832, 0.5021], ["O", 0.927, 0.7058, 0.8586], ["O", 0.6387, 0.2354, 0.7342], ["O", 0.7824, 0.771, 0.5853], ["Ti", 0.2028, 0.6566, 0.7687], ["Ti", 0.1675, 0.0295, 0.8916], ["O", 0.1612, 0.8015, 0.7913], ["O", 0.1827, 0.6236, 0.8884], ["Ti", 0.0838, 0.5274, 0.6228], ["Ti", 0.2196, 0.7075, 0.6741], ["Ti", 0.0927, 0.2335, 0.8062], ["O", 0.5086, 0.7459, 0.5629], ["O", 0.2539, 0.5531, 0.6521], ["Ti", 0.822, 0.87, 0.5324], ["O", 0.1704, 0.0227, 0.6197], ["O", 0.1133, 0.1894, 0.8713], ["Ti", 0.9472, 0.5148, 0.8372], ["O", 0.7353, 0.3467, 0.6657], ["O", 0.8637, 0.5346, 0.7223], ["O", 0.434, 0.1774, 0.8395], ["O", 0.8408, 0.3134, 0.582], ["O", 0.6383, 0.2134, 0.8793], ["O", 0.6458, 0.6321, 0.6437], ["O", 0.7578, 0.3164, 0.4914], ["Ti", 0.3317, 0.4124, 0.6823], ["O", 0.7201, 0.7555, 0.7326], ["O", 0.4443, 0.6842, 0.8882], ["O", 0.2901, 0.9997, 0.8562], ["Ti", 0.4986, 0.3101, 0.8635], ["Ti", 0.4094, 0.0213, 0.8145], ["Ti", 0.7819, 0.11, 0.8637], ["O", 0.6797, 0.7473, 0.8884], ["Ti", 0.6441, 0.6627, 0.5856], ["Ti", 0.0748, 0.0078, 0.6681], ["O", 0.4789, 0.3997, 0.6561], ["Ti", 0.6098, 0.5992, 0.9222], ["O", 0.4061, 0.4037, 0.4646], ["O", 0.0974, 0.6488, 0.716], ["O", 0.1098, 0.1052, 0.7162], ["Ti", 0.0963, 0.3164, 0.5362], ["O", 0.5119, 0.492, 0.9531], ["O", 0.5982, 0.5904, 0.463], ["O", 0.3123, 0.9852, 0.765], ["Ti", 0.5977, 0.823, 0.7815], ["O", 0.7348, 0.7439, 0.5044], ["O", 0.4859, 0.8705, 0.8326], ["O", 0.8926, 0.9087, 0.4791], ["O", 0.8755, 0.3798, 0.9889], ["Ti", 0.0011, 0.3053, 0.8977], ["O", 0.716, 0.1121, 0.6254], ["O", 0.724, 0.9949, 0.5432], ["Ti", 0.1212, 0.9462, 0.7629], ["O", 0.9392, 0.9194, 0.657], ["Ti", 0.3656, 0.901, 0.7128]]}, "structure_after_r2scan": {"lattice_angstrom": [[10.99, 0.0, 0.0], [0.0, 10.99, 0.0], [0.0, 0.0, 30.538]], "sites_fractional": [["Si", 0.0032, 0.9817, 0.4523], ["Si", 0.2978, 0.3041, 0.4532], ["Si", 0.0349, 0.5088, 0.4528], ["Si", 0.2366, 0.7145, 0.4486], ["Si", 0.5292, 0.0236, 0.449], ["Si", 0.7292, 0.2313, 0.4463], ["Si", 0.5023, 0.4976, 0.4371], ["Si", 0.7031, 0.6993, 0.4549], ["Ge", 0.1374, 0.3753, 0.4049], ["Si", 0.3794, 0.1344, 0.4107], ["Ge", 0.1259, 0.8623, 0.4061], ["Si", 0.3754, 0.6271, 0.3996], ["Ge", 0.6274, 0.3644, 0.3984], ["Si", 0.8888, 0.1272, 0.4097], ["Ge", 0.6259, 0.8647, 0.4085], ["Si", 0.8738, 0.6165, 0.4138], ["Si", 0.0036, 0.2504, 0.3611], ["Ge", 0.2523, 0.0032, 0.3629], ["Si", 0.9925, 0.7423, 0.3619], ["Ge", 0.2515, 0.5019, 0.3563], ["Si", 0.4936, 0.2438, 0.3578], ["Ge", 0.7567, 0.9997, 0.3626], ["Si", 0.5007, 0.7542, 0.3585], ["Ge", 0.7575, 0.5026, 0.3599], ["Si", 0.1236, 0.1264, 0.3149], ["Si", 0.3764, 0.3736, 0.3149], ["Si", 0.1236, 0.6264, 0.3149], ["Si", 0.3764, 0.8736, 0.3149], ["Si", 0.6236, 0.1264, 0.3149], ["Si", 0.8764, 0.3736, 0.3149], ["Si", 0.6236, 0.6264, 0.3149], ["Si", 0.8764, 0.8736, 0.3149], ["Si", 0.9986, 0.0014, 0.2709], ["Si", 0.2514, 0.2486, 0.2709], ["Si", 0.9986, 0.5014, 0.2709], ["Si", 0.2514, 0.7486, 0.2709], ["Si", 0.4986, 0.0014, 0.2709], ["Si", 0.7514, 0.2486, 0.2709], ["Si", 0.4986, 0.5014, 0.2709], ["Si", 0.7514, 0.7486, 0.2709], ["Ge", 0.1236, 0.3736, 0.2259], ["Si", 0.3764, 0.1264, 0.2259], ["Ge", 0.1236, 0.8736, 0.2259], ["Si", 0.3764, 0.6264, 0.2259], ["Ge", 0.6236, 0.3736, 0.2259], ["Si", 0.8764, 0.1264, 0.2259], ["Ge", 0.6236, 0.8736, 0.2259], ["Si", 0.8764, 0.6264, 0.2259], ["Si", 0.9986, 0.2486, 0.1799], ["Ge", 0.2514, 0.0014, 0.1799], ["Si", 0.9986, 0.7486, 0.1799], ["Ge", 0.2514, 0.5014, 0.1799], ["Si", 0.4986, 0.2486, 0.1799], ["Ge", 0.7514, 0.0014, 0.1799], ["Si", 0.4986, 0.7486, 0.1799], ["Ge", 0.7514, 0.5014, 0.1799], ["Si", 0.1236, 0.1264, 0.135], ["Si", 0.3764, 0.3736, 0.135], ["Si", 0.1236, 0.6264, 0.135], ["Si", 0.3764, 0.8736, 0.135], ["Si", 0.6236, 0.1264, 0.135], ["Si", 0.8764, 0.3736, 0.135], ["Si", 0.6236, 0.6264, 0.135], ["Si", 0.8764, 0.8736, 0.135], ["Si", 0.9981, 0.0008, 0.0897], ["Si", 0.2557, 0.241, 0.0906], ["Si", 0.9974, 0.502, 0.0938], ["Si", 0.2475, 0.7553, 0.0913], ["Si", 0.4901, 0.0106, 0.0917], ["Si", 0.7402, 0.2523, 0.0864], ["Si", 0.5015, 0.4997, 0.0904], ["Si", 0.7528, 0.7512, 0.0905], ["Ge", 0.1174, 0.3679, 0.0518], ["Si", 0.395, 0.1456, 0.0416], ["Ge", 0.1201, 0.8754, 0.0425], ["Si", 0.3836, 0.6358, 0.05], ["Ge", 0.6, 0.3721, 0.0361], ["Si", 0.888, 0.1378, 0.0435], ["Ge", 0.6149, 0.8753, 0.0484], ["Si", 0.8872, 0.6316, 0.0475], ["Si", 0.9821, 0.2906, 0.9983], ["Ge", 0.2702, 0.9985, 0.0028], ["Si", 0.0372, 0.7105, 0.9996], ["Ge", 0.244, 0.5075, 0.0149], ["Si", 0.462, 0.3745, 0.9706], ["Ge", 0.7298, 0.028, 0.0107], ["Si", 0.4707, 0.7796, 0.002], ["Ge", 0.7681, 0.4967, 0.0054], ["Ti", 0.0521, 0.7496, 0.8971], ["O", 0.1001, 0.0144, 0.4917], ["O", 0.9821, 0.8985, 0.5624], ["O", 0.3549, 0.8618, 0.9901], ["Ti", 0.9385, 0.7654, 0.6138], ["Ti", 0.637, 0.5165, 0.8153], ["Ti", 0.8016, 0.8334, 0.8542], ["O", 0.6748, 0.5213, 0.5531], ["O", 0.2366, 0.2968, 0.6685], ["Ti", 0.1103, 0.0084, 0.5514], ["O", 0.1666, 0.9053, 0.6978], ["O", 0.0397, 0.4456, 0.6679], ["O", 0.4843, 0.0147, 0.5897], ["O", 0.8551, 0.9758, 0.8706], ["O", 0.2737, 0.9335, 0.5573], ["O", 0.1347, 0.6158, 0.4664], ["O", 0.623, 0.525, 0.7157], ["Ti", 0.6853, 0.1232, 0.7552], ["Ti", 0.7198, 0.3637, 0.543], ["Ti", 0.6254, 0.0954, 0.576], ["O", 0.3191, 0.3999, 0.9794], ["O", 0.3154, 0.5843, 0.8054], ["O", 0.5071, 0.8789, 0.7303], ["O", 0.3435, 0.8324, 0.6475], ["O", 0.4724, 0.2653, 0.9339], ["O", 0.0555, 0.5669, 0.7879], ["O", 0.9742, 0.4764, 0.8934], ["O", 0.8042, 0.5054, 0.8129], ["O", 0.0906, 0.9038, 0.8879], ["Ti", 0.5959, 0.38, 0.6909], ["O", 0.6177, 0.5244, 0.8718], ["O", 0.4664, 0.9729, 0.925], ["O", 0.6698, 0.0962, 0.9635], ["O", 0.3756, 0.0479, 0.6727], ["O", 0.9598, 0.9061, 0.7432], ["O", 0.1077, 0.7314, 0.6269], ["O", 0.2553, 0.4924, 0.7335], ["O", 0.1357, 0.4291, 0.579], ["O", 0.9866, 0.7557, 0.9522], ["O", 0.3139, 0.7636, 0.491], ["Ti", 0.084, 0.2744, 0.691], ["O", 0.3638, 0.4403, 0.8773], ["O", 0.4368, 0.3646, 0.7271], ["O", 0.0413, 0.3389, 0.7442], ["O", 0.7374, 0.8654, 0.8011], ["Ti", 0.4027, 0.8536, 0.5289], ["O", 0.0766, 0.0806, 0.7974], ["O", 0.9999, 0.3531, 0.8288], ["O", 0.0645, 0.1704, 0.5548], ["O", 0.9727, 0.1954, 0.6535], ["Ti", 0.3422, 0.9806, 0.6202], ["O", 0.7465, 0.5772, 0.9541], ["O", 0.0506, 0.2634, 0.9525], ["O", 0.5767, 0.6574, 0.7929], ["Ti", 0.5575, 0.1099, 0.9204], ["O", 0.2551, 0.2984, 0.7926], ["O", 0.6048, 0.2499, 0.5557], ["O", 0.5406, 0.086, 0.7787], ["O", 0.0104, 0.4221, 0.4961], ["Ti", 0.8242, 0.2518, 0.6297], ["O", 0.8639, 0.734, 0.6659], ["O", 0.3115, 0.7393, 0.7255], ["O", 0.4788, 0.9652, 0.495], ["O", 0.5463, 0.7452, 0.9586], ["Ti", 0.8411, 0.8827, 0.7049], ["Ti", 0.5212, 0.8613, 0.8845], ["Ti", 0.7318, 0.6304, 0.689], ["Ti", 0.3535, 0.4208, 0.7751], ["O", 0.224, 0.0458, 0.9481], ["O", 0.1407, 0.6098, 0.9865], ["O", 0.7849, 0.1524, 0.8029], ["Ti", 0.0122, 0.5124, 0.7282], ["O", 0.7446, 0.0113, 0.7152], ["O", 0.8723, 0.2202, 0.8911], ["Ti", 0.3272, 0.5955, 0.8665], ["O", 0.6329, 0.1253, 0.4621], ["O", 0.5154, 0.3971, 0.8085], ["O", 0.6293, 0.0157, 0.8752], ["O", 0.9492, 0.6027, 0.5978], ["O", 0.2308, 0.2864, 0.5009], ["O", 0.9267, 0.7111, 0.8572], ["O", 0.6607, 0.2582, 0.7259], ["O", 0.7878, 0.7817, 0.5821], ["Ti", 0.2004, 0.6681, 0.7662], ["Ti", 0.1828, 0.0424, 0.8918], ["O", 0.153, 0.8116, 0.7883], ["O", 0.1762, 0.6471, 0.8836], ["Ti", 0.0894, 0.5379, 0.6198], ["Ti", 0.2231, 0.7194, 0.6716], ["Ti", 0.104, 0.2429, 0.8053], ["O", 0.5093, 0.7549, 0.5591], ["O", 0.257, 0.5648, 0.6497], ["Ti", 0.8223, 0.8785, 0.5298], ["O", 0.1696, 0.0332, 0.6177], ["O", 0.1285, 0.2, 0.869], ["Ti", 0.9525, 0.5217, 0.8362], ["O", 0.7369, 0.3692, 0.6546], ["O", 0.8613, 0.5449, 0.7187], ["O", 0.4211, 0.1839, 0.847], ["O", 0.8515, 0.3178, 0.5758], ["O", 0.6361, 0.2379, 0.8779], ["O", 0.6521, 0.6445, 0.6343], ["O", 0.7619, 0.3199, 0.4877], ["Ti", 0.3344, 0.4229, 0.6791], ["O", 0.7134, 0.7638, 0.7245], ["O", 0.4367, 0.7101, 0.8837], ["O", 0.3029, 0.9923, 0.8572], ["Ti", 0.4875, 0.3175, 0.8657], ["Ti", 0.4081, 0.0333, 0.8106], ["Ti", 0.7663, 0.125, 0.8599], ["O", 0.6716, 0.7745, 0.8875], ["Ti", 0.6505, 0.673, 0.5761], ["Ti", 0.072, 0.0215, 0.6653], ["O", 0.4747, 0.4021, 0.6489], ["Ti", 0.6127, 0.6159, 0.9257], ["O", 0.406, 0.4062, 0.4637], ["O", 0.0998, 0.658, 0.7129], ["O", 0.1071, 0.1175, 0.7141], ["Ti", 0.0987, 0.3238, 0.5343], ["O", 0.5162, 0.4999, 0.9506], ["O", 0.5974, 0.5925, 0.4623], ["O", 0.3025, 0.9968, 0.7635], ["Ti", 0.5995, 0.8097, 0.7744], ["O", 0.7286, 0.7482, 0.5049], ["O", 0.4922, 0.8838, 0.8226], ["O", 0.8932, 0.9073, 0.4763], ["O", 0.8714, 0.3812, 0.9866], ["Ti", 0.0054, 0.3082, 0.8955], ["O", 0.7205, 0.1238, 0.6231], ["O", 0.7259, 0.0056, 0.5407], ["Ti", 0.1153, 0.9575, 0.7599], ["O", 0.9352, 0.936, 0.6534], ["Ti", 0.3607, 0.9182, 0.7109]]}, "definitions": "The barrier for holes is the channel's valence edge less the insulator's, and that for electrons is the insulator's conduction edge less the channel's. By our own rule, the glass's valence edge passes over one filled level for every 20 anions, which in oxides usually puts it 0.2 to 0.7 eV under the highest, and with nitrogen can put it further. Its conduction edge passes over up to as many empty levels that are spread over fewer than ten atoms.", "notes_on_the_results": {"why_null": "Most of this design's stacks have no gap, so charge can cross their interfaces and pin the line-up. The mean barriers are left null, as are those of each stack with no gap."}, "run_times": ["r²SCAN and HSE06 on the channel's crystal in our DFT code (8 atoms): 120 s on 16 vCPUs (Intel Xeon).", "melt, quench and vibrations of the glass with PET-MAD, 6 runs (105 atoms): 1,273 to 3,228 s each on 4 vCPUs (AMD EPYC, Intel Xeon).", "r²SCAN relaxation of the glass in our DFT code, 6 runs (105 atoms): 143 to 1,404 s each on 16 vCPUs (AMD EPYC, Intel Xeon).", "levels of the glass in our DFT code, once with HSE06 and twice with dielectric-dependent PBE0, 6 runs (105 atoms): 282 to 732 s each on 16 vCPUs (AMD EPYC).", "melt and quench of the insulator on the channel with PET-MAD, 10 runs (221 atoms): 599 to 1,635 s each on 16 vCPUs (AMD EPYC, Intel Xeon).", "r²SCAN relaxation of the stack in our DFT code, 10 runs (221 atoms): 167 to 1,242 s each on 16 vCPUs (AMD EPYC, Intel Xeon)."]}